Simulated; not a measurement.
{"formula": "SrZnO2", "space_group": "P3_121", "property": "Seebeck coefficient against doping and temperature", "of": {"carriers": "electrons"}, "method": {"name": "Boltzmann equation at a constant relaxation time, on HSE06's bands with spin–orbit coupling, as our own script fitted them to its levels and r²SCAN's", "program": "The DFT code and BoltzTraP2 26.3.1", "known_error": "In our only tests with gaps over 1 eV in r²SCAN, on three oxides and TiCoSb, whose gaps reach 2.2 eV, it fell short of all 14 measured coefficients, typically by a third."}, "notes": ["BoltzTraP2 interpolated the bands from 116 k-points that symmetry leaves distinct, and misses further points near the edges by about 1 meV.", "Each mass is that of one parabolic band with as many electrons and the same conductivity or Seebeck coefficient.", "The values without an axis are for grains of all orientations side by side.", "While one sign of carrier conducts, the coefficient depends on how the relaxation time changes with energy, and not on its length. The second set of values has scattering in proportion to the density of states, which in doped crystals missed measurements by more, nearly always falling short, and sometimes had the wrong sign.", "The highest power factor is sought among the dopings of 10¹⁷ to 10²¹ per cm³ that give the coefficient the carriers' own sign, and leave the Fermi level within 0.5 eV of the gap.", "Doping only moves the Fermi level in the static crystal's bands, which is crude at 10²¹ per cm³. Phonon drag and polarons are left out, and whether the crystal can be so doped or so heated isn't calculated.", "The remaining notes are on the crystal's structure and ground state.", "The gap in r²SCAN is typically 20 to 30% too narrow, by our tests."], "caution": "Some of these results are doubtful; see the notes after them.", "values": {"net_doping_per_cm3": [1e+18, 1e+19, 1e+20, 1e+21], "seebeck_coefficient_microvolt_per_K": {"300 K": [-368, -181, -53, null], "600 K": [-458, -264, -100, null], "900 K": [-512, -316, -138, null]}, "seebeck_coefficient_with_scattering_by_density_of_states_microvolt_per_K": {"300 K": [-320, -141, -33, null], "600 K": [-410, -218, -67, null], "900 K": [-462, -267, -98, null]}, "seebeck_coefficient_by_axis_microvolt_per_K": {"a": {"300 K": [-368, -181, -53, null], "600 K": [-458, -264, -100, null], "900 K": [-512, -316, -138, null]}, "c": {"300 K": [-368, -181, -53, null], "600 K": [-458, -264, -100, null], "900 K": [-512, -316, -138, null]}}, "conductivity_over_relaxation_time_1e18_per_ohm_m_s": {"300 K": [0.073, 0.73, 6.9, null], "600 K": [0.071, 0.71, 6.8, null], "900 K": [0.07, 0.69, 6.7, null]}, "conductivity_over_relaxation_time_by_axis_1e18_per_ohm_m_s": {"a": {"300 K": [0.072, 0.71, 6.8, null], "600 K": [0.07, 0.7, 6.7, null], "900 K": [0.068, 0.68, 6.5, null]}, "c": {"300 K": [0.076, 0.76, 7.2, null], "600 K": [0.074, 0.74, 7.1, null], "900 K": [0.072, 0.72, 7.0, null]}}, "fermi_level_above_the_conduction_band_bottom_eV": {"300 K": [-0.04, 0.03, 0.2, null], "600 K": [-0.15, -0.02, 0.19, null], "900 K": [-0.27, -0.08, 0.17, null]}, "conductivity_mass_in_electron_masses": {"300 K": [0.38, 0.39, 0.41, null], "600 K": [0.39, 0.4, 0.41, null], "900 K": [0.41, 0.41, 0.42, null]}, "seebeck_mass_in_electron_masses": {"300 K": [0.38, 0.38, 0.39, null], "600 K": [0.38, 0.38, 0.39, null], "900 K": [0.39, 0.39, 0.39, null]}, "highest_power_factor_over_relaxation_time_1e10_W_per_m_K2_s": {"300 K": 2.5, "600 K": 7.1, "900 K": 13}, "doping_at_that_power_factor_per_cm3": {"300 K": 2e+19, "600 K": 6e+19, "900 K": 1e+20}, "seebeck_coefficient_at_that_power_factor_microvolt_per_K": {"300 K": -130, "600 K": -132, "900 K": -136}, "gap_of_these_bands_eV": 3.85}, "structure": {"cell": {"a": 5.681, "c": 6.517}, "sites": [["Sr", "3a", 0.3485, 0, "1/3"], ["Zn", "3b", 0.4061, 0, "5/6"], ["O", "6c", 0.0986, 0.6866, 0.9464]], "relaxed_in": "r²SCAN", "starting_structure": "a calculated one from the Alexandria database"}, "ground_state": {"method": "r²SCAN", "program": "dft", "energy_above_hull_meV_per_atom": 27, "magnetic_order": "none"}, "notes_on_the_results": {"notes": ["The bands are r²SCAN's, corrected by a fit to HSE06's own levels at 49 k-points. Near the edges the fit misses a point that is left out of it by about 3 meV, on average.", "The bands have a gap of 3.85 eV, against a gap of 2.73 eV in r²SCAN with spin–orbit coupling.", "Within 0.3 eV of their bottom, the conduction bands have minima at Γ (one valley).", "A null Seebeck coefficient at one doping is where the Fermi level would lie over 0.5 eV beyond the gap, which wasn't calculated.", "The remaining notes are on the crystal's structure and ground state.", "The crystal lies 27 meV per atom above another structure of this formula, a measured one (COD 1540012) in space group Pnma."]}, "run_times": {"this_property": ["r²SCAN+SOC single point with band energies, 5 runs (12 atoms, 4×4×4 k-mesh): from 8 s (bands at 6 k-points) to 21 s (bands at 57 k-points) on 16 vCPUs (AMD EPYC), summing to 74 s.", "Gaussian-process model of a hybrid's correction to the bands, 3 runs: 1 to 2 s each on 4 vCPUs (Intel Xeon), summing to 4 s.", "HSE06+SOC single point with band energies, 2 runs (12 atoms, 18 k-points, light settings): 2.7 min (bands at 19 k-points) and 3.3 min (bands at 24 k-points) on 16 vCPUs (AMD EPYC).", "BoltzTraP2, band interpolation and Boltzmann transport (12 atoms, 20 bands, 116 irreducible k-points): 8 s on 4 vCPUs (Intel Xeon).", "BoltzTraP2, band interpolation and search for valleys (12 atoms, 20 bands, 116 irreducible k-points): 3 s on 4 vCPUs (Intel Xeon).", "Together these used 2.0 vCPU-hours."]}}